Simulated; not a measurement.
{"formula": "Cu2ZrGe", "space_group": "Cmcm", "property": "plasma frequency and Fermi velocity", "method": {"name": "r²SCAN", "program": "The DFT code and BoltzTraP2 26.3.1", "known_error": "In our tests on 28 metals, its plasma frequencies missed the measured ones by 13% in the median and were mostly too high, most of all in the magnets Fe and FeSn, at 1.7 and 2.6 times the measured."}, "notes": ["BoltzTraP2 interpolated the bands from 726 irreducible k-points. The sums over the Fermi surface are at 300 K, without spin–orbit coupling. The plasma frequency is Drude's, unscreened. All electrons are taken to have one mean free path λ, which isn't calculated. Correlations that make electrons heavier are left out."], "values": {"plasma_frequency_eV": 3.35, "rms_fermi_velocity_1e5_m_per_s": 4.38, "resistivity_times_mean_free_path_1e-16_ohm_m2": 20.8, "lowest_plasma_frequency_eV": 2.91, "highest_plasma_frequency_eV": 3.87, "resistivity_times_mean_free_path_along_best_axis_1e-16_ohm_m2": 16.4, "resistivity_times_mean_free_path_along_worst_axis_1e-16_ohm_m2": 24.4}, "structure": {"cell": {"a": 3.997, "b": 9.572, "c": 6.314}, "sites": [["Cu", "8f", 0, 0.1229, 0.0547], ["Zr", "4c", 0, 0.4161, 0.25], ["Ge", "4c", 0, 0.705, 0.25]], "relaxed_in": "r²SCAN", "starting_structure": "a calculated one from the Alexandria database"}, "ground_state": {"method": "r²SCAN", "program": "dft", "energy_above_hull_meV_per_atom": 98, "magnetic_order": "none"}, "notes_on_the_results": {"notes": ["The plasma frequency is 3.87 eV along a, 3.19 along c and 2.91 along b, with a root mean square of 3.35. On their own k-mesh, these sums have 0.34 states per eV and atom at the Fermi level.", "The resistivity times λ is 16.4 × 10⁻¹⁶ Ω m² along a, 23.5 along c and 24.4 along b, with a harmonic mean of 20.8."]}, "run_times": {"this_property": ["r²SCAN single point with band energies (8 atoms, 384 k-points, bands at 120 k-points): 37 s on 4 vCPUs (Intel Xeon).", "r²SCAN single point with band energies, 4 runs (8 atoms, 384 k-points): from 13 s to 25 s (both of those: bands at 320 k-points) on 16 vCPUs, summing to 73 s.", "BoltzTraP2, band interpolation and Boltzmann transport, 3 runs (8 atoms, 5 bands): from 4 s (726 irreducible k-points) to 6 s (308 irreducible k-points) on 4 vCPUs (AMD EPYC), summing to 15 s.", "Together these used 23 vCPU-minutes."]}}